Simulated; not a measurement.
{"molecule": "SnH3(OMe)", "what": "The cross section and rate for the ionisation of trihydrido(methoxo)tin by electrons, with its polarisability, in the gas", "formula": "CH6OSn", "ligands": {"OMe": "methoxo"}, "about": "Each species is calculated as one molecule in vacuum, in its lowest form found. Molecules are chosen to fill series, and some have never been made.", "series": ["The ions of MH3(OMe), in the gas", "The ions of Sn(OMe)X3, in the gas", "The ions of SnH3X, in the gas", "The ions of SnHₙ(OMe), in the gas", "The ions of SnH₄₋ₙ(OMe)ₙ, in the gas"], "method": {"structure": "The lowest form found of the neutral, a singlet, from starts that the learned potential OrbMol-v2 proposed. It was relaxed in ωB97X-D3(BJ), in PySCF.", "cross_section": "The binary-encounter-Bethe (BEB) model of Kim and Rudd (Phys. Rev. A 50, 3954), a formula with no fitted constant, on the binding and kinetic energies of Hartree–Fock orbitals from PySCF 2.15.1. Those are in def2-TZVP. The level with the largest share (93%) of the orbital that ωB97X-D3(BJ)'s ion lacks is moved to ωB97M-V's vertical ionisation energy, as is any that lies above that, and the others keep Hartree–Fock's energies, which are often too deep. The rates depend strongly on those levels, so they're rougher than the peak. It's the total over all the ions that a collision gives, but leaves out excitation followed by autoionisation. Orbitals of like energies are listed together. Atoms beyond Ne have that basis uncontracted, and SBKJC core potentials, after Huo and Kim (Chem. Phys. Lett. 319, 576). Ionisation from those cores is left out.", "on_G₀W₀'s_levels": "The same sum, on ωB97X-D3(BJ)'s orbitals in that basis, with their binding energies from PySCF's G₀W₀ (density-fitted, by analytic continuation), and with no level moved. Each estimates a band of the photoelectron spectrum, without spin–orbit coupling, though beyond about 20 eV a real band often breaks up into satellites. Levels that DFT puts deeper than 40 eV only keep DFT's energies, and are marked so. A level's make-up is Löwdin's, in the free atoms' orbitals.", "dipole_and_polarisability": "ωB97M-V without its VV10 term, in PySCF, with all electrons in x2c-TZVPPall and diffuse functions. The polarisability is the electronic part alone, from the dipole in small static fields."}, "checks_against_measurements": ["On 13 measured peak cross sections of main-group molecules (etchants, CO2 and halides of Si, Ga, Ge and Sn), BEB on Hartree–Fock's levels is off by a mean of 1.54 Å² (20.6%), and it misses the limits that were set beforehand (20% in values, 50% in their differences, and 85% of those with the right sign). Its mean signed error is -9.8%, and its largest is 3.71 Å². Its differences between related molecules are 38% off, and 10 of the 11 that are clearly not zero have the right sign. On those 13, BEB on G₀W₀'s levels is off by 22.7%, and misses the limits too. On 7 more (alcohols, oxides of nitrogen and C2H2), which are too few to judge, the two are off by 12.5% and 20.6%, or 16.1% and 19.5% with a rough value for SiMe4.", "The rates, and the cross sections away from the peak, aren't checked.", "On 240 measured photoelectron bands up to 20 eV, of 50 small closed-shell molecules with no metal (matched in order), G₀W₀ is off by a mean of 0.24 eV (1.6%) and at most 1.0 eV, which passes the limit of 3% that was set beforehand. On 58 measured first bands of closed shells, many with heavy atoms, G₀W₀ is off by a mean of 0.15 eV (1.3%) and at most 0.5 eV, which passes the limit of 3% that was set beforehand. Radicals' aren't checked.", "On 16 measured polarisabilities (of hydrides, halides, three metallocenes and OsO4), ωB97M-V is off by a mean of 0.31 Å³ (3.6%), which passes the limit of 6% that was set beforehand, as do its trends. It had no case like this one, so this counts as unchecked."], "vertical_ionisation_energy_eV": {"ωB97M-V": 9.82, "PBE0-D3(BJ)": 9.64, "r²SCAN-D4": 9.53, "B2GP-PLYP-D3(BJ)": 9.91, "CCSD(T)": 9.96}, "Hartree–Fock_orbitals_[binding_eV,kinetic_eV,electrons]": [[11.4, 46.1, 2, "moved to the ionisation energy"], [11.9, 46.1, 2], [12.6, 16.0, 2], [12.7, 19.2, 2], [15.5, 42.4, 2], [16.3, 30.0, 2], [16.6, 33.1, 2], [18.8, 20.1, 2], [24.5, 41.1, 2], [35.4, 68.6, 2], [306.5, 436.0, 2], [558.5, 794.5, 2]], "BEB_cross_section_Å²": {"10 eV": 0.0193, "12 eV": 0.253, "15 eV": 1.25, "20 eV": 3.33, "30 eV": 6.42, "50 eV": 8.79, "70 eV": 9.24, "100 eV": 8.93, "200 eV": 7.02, "500 eV": 4.08, "1000 eV": 2.46}, "its_peak": {"eV": 72, "Å²": 9.24}, "BEB_rate_coefficient_for_Maxwellian_electrons_m³_per_s": {"kT = 2 eV": {"value": 1.9e-16, "with_the_methods'_highest_and_lowest_ionisation_energies": [1.8e-16, 2.1e-16]}, "kT = 3 eV": {"value": 1.7e-15, "with_the_methods'_highest_and_lowest_ionisation_energies": [1.7e-15, 1.8e-15]}, "kT = 5 eV": {"value": 1.2e-14, "with_the_methods'_highest_and_lowest_ionisation_energies": [1.2e-14, 1.2e-14]}, "kT = 10 eV": {"value": 6.4e-14, "with_the_methods'_highest_and_lowest_ionisation_energies": [6.3e-14, 6.5e-14]}}, "on_G₀W₀'s_levels": {"G₀W₀_levels_[binding_eV,kinetic_eV,electrons,make-up]": [[10.2, 53.2, 2, "72% O 2p, 22% H 1s"], [10.8, 50.6, 2, "64% O 2p, 20% H 1s"], [12.3, 15.4, 4, "60% H 1s, 32% Sn 5p"], [14.5, 45.7, 2, "49% O 2p"], [15.3, 29.8, 4, "46% C 2p, 28% H 1s"], [17.6, 18.2, 2, "41% Sn 5s, 34% H 1s"], [21.9, 42.3, 2, "36% C 2s, 32% H 1s"], [30.1, 68.4, 2, "64% O 2s"], [280.5, 435.6, 2, "99% C 1s", "DFT's"], [522.2, 793.9, 2, "100% O 1s", "DFT's"]], "BEB_cross_section_Å²": {"12 eV": 0.263, "15 eV": 1.43, "20 eV": 3.85, "30 eV": 7.14, "50 eV": 9.6, "70 eV": 10.0, "100 eV": 9.62, "200 eV": 7.51, "500 eV": 4.35, "1000 eV": 2.62}, "its_peak": {"eV": 70, "Å²": 10.0}, "BEB_rate_coefficient_for_Maxwellian_electrons_m³_per_s": {"kT = 2 eV": 2.1e-16, "kT = 3 eV": 1.9e-15, "kT = 5 eV": 1.3e-14, "kT = 10 eV": 7.1e-14}, "agreement": "Its first level, at 10.19 eV, is 4% above ωB97M-V's vertical ionisation energy. Its peak is 8% above that on Hartree–Fock's levels, and its rate at kT = 3 eV is 13% above theirs."}, "in_ωB97M-V": {"dipole_moment_D": 1.46, "mean_polarisability_Å³": 8.6}, "atoms_in_ωB97X-D3(BJ)_Å": "Sn 0.000 0.000 0.000; H 0.353 1.125 1.230; H -1.134 -1.167 0.467; H -0.413 0.796 -1.449; C 2.788 -0.303 -0.743; O 1.642 -1.023 -0.345; H 3.104 0.428 0.015; H 2.632 0.235 -1.690; H 3.608 -1.012 -0.890", "run_times": ["ωB97X-D3(BJ) relaxations of a neutral species, with its vibrations, and its single points in four functionals and with spin–orbit coupling, and its ions at that structure, its Hartree–Fock orbitals and its dipole in small fields, in PySCF (9 atoms): 358 s on 4 vCPUs (AMD EPYC).", "ωB97X-D3(BJ) single points of a neutral and its cation, with the neutral's Hartree–Fock orbitals and G0W0 levels, in PySCF (9 atoms): 36 s on 4 vCPUs (Intel Xeon)."]}